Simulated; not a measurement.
{"material": "Au(001) on N-ended MoN(11−20) (δ-MoN structure)", "family": "metal films on conducting carbides and nitrides", "design": {"metal": "Au(001)", "substrate": "MoN(11-20):N"}, "interface": "Au(001) on N-ended MoN(11−20) (δ-MoN structure)", "metal_structure": "fcc", "model": "A clean film on a clean face, at 0 K. It is strained to a common cell with at least six of its atoms to a layer, and never to a smaller one or a multiple of that, even where the two lattices match, so it usually meets the face at many different sites. The work of adhesion is the work to part them, or twice the metal's surface energy if that is less. The contact angle follows from it by the Young–Dupré equation.", "method": "r²SCAN+rVV10 with PAW at 450 eV, in the DFT code. The learned potential PET-MAD searched for the face's reconstruction and the film's placing, and DFT relaxed the lowest that it found, with the ceramic's lower half held and the film's outer layers rigid. There is no dipole correction. Each material's crystal and surface energy, and an insulator's band edges, were calculated once beforehand, and aren't among this design's timed runs.", "check_against_measurements": {"summary": "The work of adhesion was compared with published wetting, mostly read at second hand (Samsonov 1980, Xiao 1996, Nicholas 1998, Frage 2002, and others). Nearly all is of liquid drops, whose works were divided by 0.78, the median ratio of the liquids' measured tensions to the calculated surface energies. Only six pairs on these crystals were scored, too few for a verdict. Changes between Ag, Cu, Co and Ni on TiN were 0.89 J/m² off, against 1.68 for predicting none. The one change of substrate was 2.7 J/m² off, against a single doubtful angle for Co on ZrN, so the least change is supported only for a change of metal. On TiN and TiC, Ag, Cu, Co and Sn came out 0.5 to 1.2 J/m² too high. Pairs that reacted in the laboratory or were disputed were left out, though some are allowed here, such as Co on TiC. The angle was not scored, and the height is unchecked. Those six are all on the rock salt structure. Two that were found later, Cu on Mo₂C and Ag on Ti₂SnC, were missed by 0.1 and 0.2 J/m². The second was calculated to wet fully, so its value is just twice silver's surface energy. The other structures are unchecked, as are films of Sb, Bi and compounds.", "properties": {"work of adhesion": {"bar": "missed, with an error in a change of 1.30 J/m² where at most 0.45 was allowed, on 4 independent changes where 8 were needed", "least_change_taken_as_resolved": "1.5 J/m²"}}}, "known_limit": "The work to part is the strained film's, while the metal's surface energy is the unstrained one. The contact angle, the cap on the work of adhesion and any interface energy therefore mix the two, and may be biased where the strain changes the film's area by over 5%, as it does in this cell. The size of that bias wasn't calculated.", "warnings": ["This face's ending names its highest atoms, or an ionic crystal's highest cation, which needn't make up its whole outer plane."], "work_of_adhesion_J_per_m2": 0.99, "work_to_part_J_per_m2": 0.99, "work_to_part_before_sides_relax_J_per_m2": 1.35, "work_to_part_by_PET_MAD_J_per_m2": 0.49, "given_back_as_sides_relax_J_per_m2": {"film": 0.09, "ceramic": 0.28}, "contact_angle_degrees": 107, "metal_surface_energy_J_per_m2": 1.39, "ceramic_surface_energy_mean_of_both_faces_J_per_m2": 2.89, "first_layer_above_highest_ceramic_atom_angstrom": 1.44, "first_layer_to_nearest_ceramic_atom": {"Au–Mo": {"least_angstrom": 3.0, "mean_angstrom": 3.35, "film_atoms": 14, "film_atoms_near_the_least": 6, "near_means_within_angstrom": 0.35}, "Au–N": {"least_angstrom": 2.11, "mean_angstrom": 2.47, "film_atoms": 14, "film_atoms_near_the_least": 8, "near_means_within_angstrom": 0.35}}, "in_the_top_angstrom_of_a_cell_of_the_bare_face": "2 N", "area_angstrom2": 111.6, "film_principal_strains": [-0.0231, -0.0291], "angle_as_laid_between_film_shortest_in_plane_bond_and_face_shortest_repeat_degrees": 0.0, "k_mesh": [5, 2, 1], "crystals": ["MoN is indexed in P63mc, with a = 5.723 Å, c = 5.630 Å, as DFT relaxed it. It started from the Crystallography Open Database's entry 1532798, which PET-MAD relaxed first."], "structure_relaxed_by_PET_MAD": {"cell_angstrom": [[0.0, -5.63, 0.0], [19.827, 0.0, 0.0], [0.0, 0.0, 27.165]], "elements": ["Mo", "Mo", "Mo", "Mo", "N", "N", "N", "N", "N", "N", "N", "N", "Mo", "Mo", "Mo", "Mo", "Mo", "Mo", "N", "N", "N", "N", "N", "N", "Mo", "Mo", "Mo", "Mo", "N", "N", "Mo", "Mo", "Mo", "Mo", "Mo", "Mo", "N", "N", "N", "N", "N", "N", "N", "N", "Mo", "Mo", "Mo", "Mo", "N", "N", "N", "N", "N", "N", "Mo", "Mo", "Mo", "Mo", "Mo", "Mo", "Mo", "Mo", "N", "N", "Mo", "Mo", "Mo", "Mo", "N", "N", "N", "N", "N", "N", "N", "N", "Mo", "Mo", "Mo", "Mo", "N", "N", "N", "N", "Mo", "Mo", "N", "N", "Mo", "Mo", "Mo", "Mo", "Mo", "Mo", "N", "N", "Au", "Au", "Au", "Au", "Au", "Au", "Au", "Au", "Au", "Au", "Au", "Au", "Au", "Au", "Au", "Au", "Au", "Au", "Au", "Au", "Au", "Au", "Au", "Au", "Au", "Au", "Au", "Au", "Au", "Au", "Au", "Au", "Au", "Au", "Au", "Au", "Au", "Au", "Au", "Au", "Au", "Au", "Au", "Au", "Au", "Au", "Au", "Au", "Au", "Au", "Au", "Au", "Au", "Au", "Au", "Au"], "positions_angstrom": [[12.375, -2.892, 12.519], [2.374, -2.854, 12.511], [17.465, -0.044, 12.507], [7.46, -0.077, 12.519], [15.851, -1.328, 12.449], [5.914, -1.339, 12.458], [13.921, -4.158, 12.458], [3.988, -4.147, 12.451], [18.088, -4.237, 13.6], [7.167, -4.268, 13.739], [12.615, -1.456, 13.745], [1.722, -1.422, 13.59], [12.453, 0.017, 12.506], [2.452, 0.025, 12.493], [17.375, -2.793, 12.484], [7.376, -2.798, 12.501], [15.02, -2.776, 11.21], [5.08, -2.8, 11.201], [13.216, -1.501, 11.148], [3.283, -1.496, 11.184], [16.546, -4.313, 11.184], [6.612, -4.317, 11.147], [10.842, -4.228, 12.343], [0.879, -4.21, 12.393], [0.02, 0.033, 11.148], [9.925, 0.015, 11.202], [19.81, -2.79, 11.155], [9.904, -2.804, 11.204], [18.951, -1.398, 12.386], [8.992, -1.414, 12.343], [14.748, -5.614, 11.204], [4.806, -5.589, 11.212], [17.26, -2.814, 9.738], [7.341, -2.812, 9.743], [12.49, -5.628, 9.744], [2.572, -5.63, 9.738], [10.686, -1.378, 9.777], [0.78, -1.37, 9.759], [19.049, -4.181, 9.755], [9.143, -4.189, 9.776], [14.04, -4.175, 9.725], [4.114, -4.174, 9.722], [15.714, -1.358, 9.722], [5.791, -1.358, 9.724], [17.416, -5.621, 9.601], [7.503, -5.621, 9.601], [12.324, -2.806, 9.601], [2.41, -2.806, 9.601], [18.174, -1.539, 8.288], [8.261, -1.539, 8.288], [11.565, -4.354, 8.288], [1.652, -4.354, 8.288], [16.521, -4.176, 8.288], [6.608, -4.176, 8.288], [10.049, -2.806, 8.288], [0.136, -2.806, 8.288], [14.87, -0.02, 8.288], [4.957, -0.02, 8.288], [14.87, -2.835, 8.288], [4.957, -2.835, 8.288], [19.691, -5.621, 8.288], [9.777, -5.621, 8.288], [13.218, -1.361, 8.288], [3.305, -1.361, 8.288], [12.362, -2.816, 6.882], [2.448, -2.816, 6.882], [17.377, -0.001, 6.88], [7.464, -0.001, 6.88], [15.754, -1.372, 6.889], [5.84, -1.372, 6.889], [13.986, -4.188, 6.888], [4.072, -4.188, 6.888], [18.964, -4.133, 6.86], [9.051, -4.133, 6.86], [10.774, -1.318, 6.861], [0.861, -1.318, 6.861], [12.428, -5.617, 6.649], [2.514, -5.617, 6.649], [17.312, -2.8, 6.65], [7.398, -2.8, 6.65], [13.339, -1.473, 5.532], [3.426, -1.473, 5.532], [11.457, -4.289, 5.5], [1.543, -4.289, 5.5], [14.985, -2.859, 5.676], [5.072, -2.859, 5.676], [16.4, -4.289, 5.532], [6.487, -4.289, 5.532], [19.663, -0.094, 5.665], [9.75, -0.094, 5.665], [0.164, -2.909, 5.664], [10.077, -2.909, 5.664], [14.755, -0.044, 5.676], [4.842, -0.044, 5.676], [18.282, -1.473, 5.5], [8.369, -1.473, 5.5], [34.089, -7.074, 15.294], [31.001, -7.062, 15.338], [28.264, -7.059, 15.087], [25.557, -7.064, 15.296], [22.843, -7.034, 15.282], [19.813, -7.027, 15.237], [36.87, -7.037, 15.205], [33.88, -9.893, 15.293], [31.175, -9.882, 15.09], [28.438, -9.868, 15.322], [25.347, -9.877, 15.295], [22.57, -9.853, 15.2], [19.802, -9.841, 15.213], [36.593, -9.848, 15.276], [35.391, -8.458, 17.433], [32.538, -8.471, 17.447], [29.715, -8.461, 17.41], [26.897, -8.46, 17.445], [24.046, -8.462, 17.433], [21.21, -8.448, 17.413], [18.402, -8.443, 17.412], [35.391, -5.65, 17.43], [32.539, -5.652, 17.448], [29.717, -5.643, 17.407], [26.899, -5.648, 17.445], [24.046, -5.64, 17.435], [21.21, -5.628, 17.414], [18.401, -5.628, 17.413], [33.965, -7.047, 19.615], [31.132, -7.047, 19.615], [28.3, -7.047, 19.615], [25.468, -7.047, 19.615], [22.635, -7.047, 19.615], [19.803, -7.047, 19.615], [36.797, -7.047, 19.615], [33.965, -9.862, 19.615], [31.132, -9.862, 19.615], [28.3, -9.862, 19.615], [25.468, -9.862, 19.615], [22.635, -9.862, 19.615], [19.803, -9.862, 19.615], [36.797, -9.862, 19.615], [35.381, -8.454, 21.665], [32.549, -8.454, 21.665], [29.716, -8.454, 21.665], [26.884, -8.454, 21.665], [24.052, -8.454, 21.665], [21.219, -8.454, 21.665], [18.387, -8.454, 21.665], [35.381, -5.639, 21.665], [32.549, -5.639, 21.665], [29.716, -5.639, 21.665], [26.884, -5.639, 21.665], [24.052, -5.639, 21.665], [21.219, -5.639, 21.665], [18.387, -5.639, 21.665]]}, "structure_relaxed_by_DFT": {"cell_angstrom": [[0.0, -5.63, 0.0], [19.827, 0.0, 0.0], [0.0, 0.0, 27.165]], "elements": ["Mo", "Mo", "Mo", "Mo", "N", "N", "N", "N", "N", "N", "N", "N", "Mo", "Mo", "Mo", "Mo", "Mo", "Mo", "N", "N", "N", "N", "N", "N", "Mo", "Mo", "Mo", "Mo", "N", "N", "Mo", "Mo", "Mo", "Mo", "Mo", "Mo", "N", "N", "N", "N", "N", "N", "N", "N", "Mo", "Mo", "Mo", "Mo", "N", "N", "N", "N", "N", "N", "Mo", "Mo", "Mo", "Mo", "Mo", "Mo", "Mo", "Mo", "N", "N", "Mo", "Mo", "Mo", "Mo", "N", "N", "N", "N", "N", "N", "N", "N", "Mo", "Mo", "Mo", "Mo", "N", "N", "N", "N", "Mo", "Mo", "N", "N", "Mo", "Mo", "Mo", "Mo", "Mo", "Mo", "N", "N", "Au", "Au", "Au", "Au", "Au", "Au", "Au", "Au", "Au", "Au", "Au", "Au", "Au", "Au", "Au", "Au", "Au", "Au", "Au", "Au", "Au", "Au", "Au", "Au", "Au", "Au", "Au", "Au", "Au", "Au", "Au", "Au", "Au", "Au", "Au", "Au", "Au", "Au", "Au", "Au", "Au", "Au", "Au", "Au", "Au", "Au", "Au", "Au", "Au", "Au", "Au", "Au", "Au", "Au", "Au", "Au"], "positions_angstrom": [[12.36, -2.883, 12.502], [2.379, -2.858, 12.477], [17.449, -0.041, 12.481], [7.464, -0.068, 12.501], [15.841, -1.342, 12.438], [5.898, -1.313, 12.452], [13.927, -4.129, 12.454], [3.986, -4.159, 12.438], [18.013, -4.232, 13.613], [7.195, -4.26, 13.757], [12.605, -1.447, 13.76], [1.818, -1.419, 13.607], [12.513, 0.026, 12.531], [2.478, 0.026, 12.486], [17.347, -2.788, 12.489], [7.311, -2.788, 12.528], [15.023, -2.762, 11.2], [5.082, -2.778, 11.195], [13.204, -1.51, 11.142], [3.275, -1.505, 11.177], [16.55, -4.32, 11.179], [6.622, -4.325, 11.14], [10.858, -4.241, 12.366], [0.939, -4.247, 12.3], [0.016, -0.002, 11.121], [9.958, -0.001, 11.203], [19.809, -2.821, 11.124], [9.866, -2.815, 11.204], [18.891, -1.431, 12.303], [8.969, -1.426, 12.365], [14.743, -5.592, 11.196], [4.804, -5.578, 11.198], [17.239, -2.81, 9.76], [7.332, -2.814, 9.781], [12.496, -5.629, 9.782], [2.585, -5.624, 9.76], [10.683, -1.374, 9.771], [0.791, -1.372, 9.746], [19.034, -4.186, 9.744], [9.143, -4.189, 9.771], [14.058, -4.181, 9.721], [4.137, -4.173, 9.722], [15.689, -1.358, 9.724], [5.769, -1.366, 9.72], [17.416, -5.621, 9.601], [7.503, -5.621, 9.601], [12.324, -2.806, 9.601], [2.41, -2.806, 9.601], [18.174, -1.539, 8.288], [8.261, -1.539, 8.288], [11.565, -4.354, 8.288], [1.652, -4.354, 8.288], [16.521, -4.176, 8.288], [6.608, -4.176, 8.288], [10.049, -2.806, 8.288], [0.136, -2.806, 8.288], [14.87, -0.02, 8.288], [4.957, -0.02, 8.288], [14.87, -2.835, 8.288], [4.957, -2.835, 8.288], [19.691, -5.621, 8.288], [9.777, -5.621, 8.288], [13.218, -1.361, 8.288], [3.305, -1.361, 8.288], [12.362, -2.816, 6.882], [2.448, -2.816, 6.882], [17.377, -0.001, 6.88], [7.464, -0.001, 6.88], [15.754, -1.372, 6.889], [5.84, -1.372, 6.889], [13.986, -4.188, 6.888], [4.072, -4.188, 6.888], [18.964, -4.133, 6.86], [9.051, -4.133, 6.86], [10.774, -1.318, 6.861], [0.861, -1.318, 6.861], [12.428, -5.617, 6.649], [2.514, -5.617, 6.649], [17.312, -2.8, 6.65], [7.398, -2.8, 6.65], [13.339, -1.473, 5.532], [3.426, -1.473, 5.532], [11.457, -4.289, 5.5], [1.543, -4.289, 5.5], [14.985, -2.859, 5.676], [5.072, -2.859, 5.676], [16.4, -4.289, 5.532], [6.487, -4.289, 5.532], [19.663, -0.094, 5.665], [9.75, -0.094, 5.665], [0.164, -2.909, 5.664], [10.077, -2.909, 5.664], [14.755, -0.044, 5.676], [4.842, -0.044, 5.676], [18.282, -1.473, 5.5], [8.369, -1.473, 5.5], [34.137, -7.037, 15.239], [30.982, -7.054, 15.325], [28.271, -7.054, 15.012], [25.584, -7.041, 15.206], [22.88, -7.031, 15.321], [19.835, -7.035, 15.161], [36.911, -7.028, 15.131], [33.865, -9.856, 15.205], [31.179, -9.872, 15.012], [28.468, -9.866, 15.321], [25.313, -9.851, 15.238], [22.543, -9.844, 15.133], [19.794, -9.85, 15.208], [36.567, -9.844, 15.305], [35.379, -8.44, 17.375], [32.546, -8.453, 17.355], [29.722, -8.458, 17.363], [26.901, -8.448, 17.353], [24.066, -8.458, 17.382], [21.214, -8.447, 17.346], [18.402, -8.439, 17.343], [35.38, -5.642, 17.378], [32.542, -5.634, 17.354], [29.721, -5.643, 17.362], [26.898, -5.637, 17.354], [24.067, -5.623, 17.379], [21.212, -5.628, 17.343], [18.4, -5.635, 17.346], [33.965, -7.045, 19.505], [31.132, -7.045, 19.505], [28.3, -7.045, 19.505], [25.468, -7.045, 19.505], [22.635, -7.045, 19.505], [19.803, -7.045, 19.505], [36.797, -7.045, 19.505], [33.965, -9.86, 19.505], [31.132, -9.86, 19.505], [28.3, -9.86, 19.505], [25.468, -9.86, 19.505], [22.635, -9.86, 19.505], [19.803, -9.86, 19.505], [36.797, -9.86, 19.505], [35.381, -8.452, 21.555], [32.549, -8.452, 21.555], [29.716, -8.452, 21.555], [26.884, -8.452, 21.555], [24.052, -8.452, 21.555], [21.219, -8.452, 21.555], [18.387, -8.452, 21.555], [35.381, -5.638, 21.555], [32.549, -5.638, 21.555], [29.716, -5.638, 21.555], [26.884, -5.638, 21.555], [24.052, -5.638, 21.555], [21.219, -5.638, 21.555], [18.387, -5.638, 21.555]]}, "run_times": ["search of a film's placings with PET-MAD (152 atoms): 166 s on 16 vCPUs (Intel Xeon).", "r²SCAN+rVV10 relaxation of a slab, 5 runs (56 to 152 atoms): 107 to 857 s each on 16 vCPUs (AMD EPYC, Intel Xeon)."]}